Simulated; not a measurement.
{"formula": "Mg3Pt4Ge4", "space_group": "Immm", "property": "relaxed structure and formation energy", "method": {"name": "r²SCAN", "program": "our DFT code", "known_error": "On alloys and other crystals with few anions or none in our tests, it missed measured formation enthalpies by 0.05 eV per atom and volumes by 1.5% on average. Its competing phases and elements may have used any of our builds. Put on one zero, their energies agreed within 0.13 meV per atom in nine of ten, but about one magnetic run in fifty ended in another state."}, "notes": ["A learned potential took the relaxation's first steps, and DFT finished it. No distortion of lower symmetry was looked for, except any that an order of spins or orbitals brings, so the crystal may be unstable against one.", "The values with spin–orbit coupling rest on a further run, with no atom moved. All the others leave it out. In our tests on six compounds, our DFT code and VASP differed by 0.01 eV per atom on average in the coupling's effect on the formation energy.", "The hull is built from a list of measured and predicted phases of these elements, in the same method. Most of those were relaxed by a learned potential and then loosely by DFT, which in a few left the potential's cell as it was.", "In our tests the cohesive energies of 22 transition metals missed by 0.4 eV per atom on average, and a compound carries its elements' errors in proportion.", "The states at the Fermi level are averaged over about 0.1 eV.", "A label such as Mg1 counts that element's sites, in the structure's order.", "The formation energy is relative to hcp Mg, fcc Pt and diamond Ge.", "Our list of phases has no other structure of this formula, so none was compared."], "structure": {"cell": {"a": 3.666, "b": 7.649, "c": 13.576}, "sites": [["Mg", "2a", 0, 0, 0], ["Mg", "4j", 0.5, 0, 0.392], ["Pt", "4h", 0, 0.2051, 0.5], ["Pt", "4i", 0, 0, 0.2258], ["Ge", "8l", 0, 0.2933, 0.328]], "relaxed_in": "r²SCAN", "before_relaxation": {"source": "a calculated one from the Alexandria database", "space_group": "Immm", "cell": {"a": 3.54, "b": 7.837, "c": 14.027}, "sites": [["Mg", "2a", 0, 0, 0], ["Mg", "4j", 0.5, 0, 0.3949], ["Pt", "4h", 0, 0.208, 0.5], ["Pt", "4i", 0, 0, 0.2322], ["Ge", "8l", 0, 0.294, 0.3307]]}}, "values": {"formation_energy_eV_per_atom": -0.574, "energy_above_hull_meV_per_atom": 67, "cohesive_energy_eV_per_atom": 4.52, "band_gap_eV": 0.0, "states_at_fermi_level_per_eV_per_atom": 0.29, "unenhanced_sommerfeld_coefficient_mJ_per_K2_per_mol_of_atoms": 0.69, "density_g_per_cm3": 9.98, "volume_Å3_per_atom": 17.3, "magnetic_order": "none", "formation_energy_with_spin_orbit_eV_per_atom": -0.551, "band_gap_with_spin_orbit_eV": 0.0, "states_at_fermi_level_with_spin_orbit_per_eV_per_atom": 0.29, "dimensions_of_bonding": 3, "is_polar": false, "nearest_neighbours_Å": {"Pt–Ge": 2.43, "Mg–Pt": 2.82}, "neighbours": {"Mg1": "6 Pt (4 at 2.91 and 2 at 3.06 Å) and 8 Ge at 3.36 Å", "Mg2": "6 Pt (4 at 2.82 and 2 at 2.91 Å), 1 Mg at 2.93 Å and 4 Ge at 3.02 Å [2 more Ge at 3.38 Å]", "Pt1": "2 Ge at 2.43 Å (148° apart), 6 Mg (4 at 2.82 and 2 at 2.91 Å) and 1 Pt at 3.14 Å", "Pt2": "6 Ge (4 at 2.53 and 2 at 2.64 Å) and 3 Mg (2 at 2.91 and 1 at 3.06 Å)", "Ge": "4 Pt (1 at 2.43, 2 at 2.53 and 1 at 2.64 Å), 3 Ge (2 at 2.88 and 1 at 3.16 Å) and 5 Mg (2 at 3.02, 2 at 3.36 and 1 at 3.38 Å)"}, "lowest_mixture_of_other_formulas": [{"formula": "Mg4Pt7Ge6", "space_group": "Im-3m", "share_of_atoms": 0.515, "formation_energy_eV_per_atom": -0.669, "structure_is_by_analogy": true}, {"formula": "MgPtGe", "space_group": "P-62c", "share_of_atoms": 0.455, "formation_energy_eV_per_atom": -0.65, "structure_is_from": "our own calculations"}, {"formula": "Ge", "share_of_atoms": 0.03}], "energy_above_that_mixture_meV_per_atom": 67}, "notes_on_the_results": {"notes": ["No lower state came from starting with parallel spins."]}, "run_times": {"relaxation_and_ground_state": ["The learned potential PET-MAD, first guess at the structure, which DFT may not use (11 atoms): 18 s on 4 vCPUs (Intel Xeon).", "Our DFT code, r²SCAN single point, 5 runs (11 atoms): from 15 s (60 k-points, spin-polarised) to 27 s (540 k-points) on 4 vCPUs, summing to 91 s.", "Our DFT code, r²SCAN relaxation (11 atoms, 225 k-points, 6 steps): 54 s on 4 vCPUs (Intel Xeon Platinum 8175M).", "Our DFT code, r²SCAN relaxation (11 atoms, 540 k-points, 9 steps): 25 s on 16 vCPUs (AMD EPYC).", "Our DFT code, r²SCAN single point with band energies (11 atoms, 225 k-points, bands at 193 k-points): 29 s on 4 vCPUs (AMD EPYC 9R45).", "Our DFT code, r²SCAN single point with density of states (11 atoms, 135 k-points, 1,080-point k-mesh for the density of states): 17 s on 4 vCPUs (AMD EPYC 9R45).", "Our DFT code, r²SCAN+SOC single point with density of states (11 atoms, 135 k-points, 1,080-point k-mesh for the density of states): 35 s on 16 vCPUs (AMD EPYC).", "Together these used 30 vCPU-minutes."]}}